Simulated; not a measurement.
{"formula": "CrGeNbO6", "space_group": "P4_2nm", "property": "refractive index and optical absorption", "method": {"name": "r²SCAN+U by independent particles, moved to HSE06's gap, without excitons, local fields, phonons or spin–orbit coupling", "program": "dft", "known_error": "We have no test on magnets, and in our tests on 54 other crystals with direct gaps over 1.2 eV, it missed the refractive index measured below the gap by 3% on average."}, "notes": ["In a magnet one shift for all transitions is crude, and those within an ion's own shell, which colour many such crystals, are missing.", "The onsets share the error of HSE06's gap. In our tests on 44 magnetic insulators of 3d metals, HSE06 missed the measured gap, mostly an edge of absorption, by 0.7 eV on average, and was usually too wide.", "Coordinates of k are in the reciprocal axes of the conventional cell.", "The remaining notes are on the crystal's structure and ground state.", "In our tests on oxides, the gap in r²SCAN with a U missed measured ones by 0.5 eV on average, and was about as often too wide as too narrow.", "r²SCAN+U can choose the wrong magnetic order, or give one to a crystal that really has none."], "structure": {"cell": {"a": 4.577, "c": 8.903}, "sites": [["Cr", "2a", 0, 0, 0], ["Ge", "2a", 0, 0, 0.3323], ["Nb", "2a", 0, 0, 0.6701], ["O", "4c", 0.1901, 0.1901, 0.1723], ["O", "4c", 0.1913, 0.1913, 0.4929], ["O", "4c", 0.2053, 0.2053, 0.8294]], "relaxed_in": "r²SCAN+U (U = 1 eV on Cr)", "starting_structure": "a calculated one from the Alexandria database"}, "values": {"refractive_index_at_long_wavelengths": 2.2, "electronic_permittivity": 4.86, "refractive_index_at_589_nm": 2.27, "refractive_index_at_589_nm_by_polarisation": {"across c": 2.22, "along c": 2.37}, "birefringence_at_long_wavelengths": 0.142, "birefringence_at_589_nm": 0.149, "abbe_number": 24, "onset_of_direct_absorption_at_1_per_μm_eV": 3.53, "onset_above_band_gap_eV": 0.23, "onset_of_direct_absorption_at_10_per_μm_eV": 4.58, "direct_absorption_at_589_nm_per_μm": 0, "efficiency_of_an_ideal_solar_cell_0.5_μm_thick_by_direct_absorption_percent": 0.9}, "ground_state": {"method": "r²SCAN+U", "program": "dft", "energy_above_hull_meV_per_atom": 22, "magnetic_order": "antiferromagnetic"}, "notes_on_the_results": {"notes": ["Every transition is moved up by 1.29 eV, which makes the least direct gap 3.51 eV, as in HSE06. The band gap in HSE06 is 3.30 eV, and without phonons nothing is absorbed between the two.", "The transition across r²SCAN+U's least direct gap, at a point near k = (0.39, 0.39, 0.5), is weak: its Kane energy 2|p|²/m is 0.04 eV, as a mean over polarisations (0.06 across c and 0.00 along c). No transition at that point up to 3.0 eV higher has a mean Kane energy of 1 eV.", "Some polarisation reaches 1 per μm at 3.52 eV, and at 4.05 eV all of them do, a spread of 0.54 eV. By axis, it is first reached at 3.52 eV across c and 4.05 eV along c. In between, the strongest absorption falls back to 1.2 per μm, at 3.94 eV.", "Up to 11 eV, the mean ε₂, smoothed, has peaks of 0.27 at 3.7 eV, 7.0 at 6.2 eV and 4.0 at 10.4 eV."]}, "run_times": {"this_property": ["HSE06 single point with band energies (18 atoms, 75 k-points, bands at 8 k-points, spin-polarised): 66 s on 16 vCPUs (AMD EPYC).", "r²SCAN+U single point with independent-particle optics, 2 runs (18 atoms, 192 k-points, spin-polarised): 37 s (1 k-point for the optics, 45 empty bands) and 15 min (66 empty bands) on 16 vCPUs (AMD EPYC).", "Together these used 4.4 vCPU-hours."]}}